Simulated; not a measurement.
{"formula": "ZrNiAl2", "space_group": "Pnma", "property": "plasma frequency and Fermi velocity", "method": {"name": "r²SCAN", "program": "The DFT code and BoltzTraP2 26.3.1", "known_error": "In our tests on 28 metals, its plasma frequencies missed the measured ones by 13% in the median and were mostly too high, most of all in the magnets Fe and FeSn, at 1.7 and 2.6 times the measured."}, "notes": ["BoltzTraP2 interpolated the bands from 980 irreducible k-points. The sums over the Fermi surface are at 300 K, without spin–orbit coupling. The plasma frequency is Drude's, unscreened. All electrons are taken to have one mean free path λ, which isn't calculated. Correlations that make electrons heavier are left out."], "values": {"plasma_frequency_eV": 2.49, "rms_fermi_velocity_1e5_m_per_s": 3.61, "resistivity_times_mean_free_path_1e-16_ohm_m2": 30.8, "lowest_plasma_frequency_eV": 2.07, "highest_plasma_frequency_eV": 2.81, "resistivity_times_mean_free_path_along_best_axis_1e-16_ohm_m2": 25.0, "resistivity_times_mean_free_path_along_worst_axis_1e-16_ohm_m2": 36.4}, "structure": {"cell": {"a": 7.399, "b": 6.501, "c": 5.225}, "sites": [["Zr", "4c", 0.0298, 0.25, 0.1086], ["Ni", "4c", 0.4017, 0.25, 0.8633], ["Al", "8d", 0.1803, 0.0511, 0.6037]], "relaxed_in": "r²SCAN", "starting_structure": "a calculated one from the Alexandria database"}, "ground_state": {"method": "r²SCAN", "program": "dft", "energy_above_hull_meV_per_atom": 35, "magnetic_order": "none"}, "notes_on_the_results": {"notes": ["The plasma frequency is 2.81 eV along a, 2.54 along c and 2.07 along b, with a root mean square of 2.49. On their own k-mesh, these sums have 0.29 states per eV and atom at the Fermi level.", "The resistivity times λ is 25.0 × 10⁻¹⁶ Ω m² along a, 33.4 along c and 36.4 along b, with a harmonic mean of 30.8.", "The remaining notes are on the crystal's structure and ground state.", "Another structure of this formula, one from Alexandria in space group Cmcm, lies 30 meV per atom below the crystal."]}, "run_times": {"this_property": ["r²SCAN single point with band energies, 7 runs (16 atoms, 180 k-points): from 11 s (bands at 320 k-points) to 47 s (bands at 360 k-points) on 16 vCPUs, summing to 2.4 min.", "BoltzTraP2, band interpolation and Boltzmann transport, 4 runs (16 atoms, 10 bands): from 2 s (63 irreducible k-points) to 6 s (980 irreducible k-points) on 4 vCPUs (AMD EPYC), summing to 13 s.", "Together these used 40 vCPU-minutes."]}}